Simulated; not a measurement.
{"formula": "La2PdGe3", "space_group": "Imm2", "property": "relaxed structure and formation energy", "method": {"name": "r²SCAN", "program": "dft", "known_error": "On alloys and other crystals with few anions or none in our tests, it missed measured formation enthalpies by 0.05 eV per atom and volumes by 1.5% on average. Its competing phases and elements may have used one too. Put on one zero, their energies agreed within 0.13 meV per atom in nine of ten, but about one magnetic run in fifty ended in another state."}, "notes": ["A learned potential took the relaxation's first steps, and DFT finished it. No distortion of lower symmetry was looked for, except any that an order of spins or orbitals brings, so the crystal may be unstable against one.", "The hull is built from a list of measured and predicted phases of these elements, in the same method. Most of those were relaxed by a learned potential and then loosely by DFT, which in a few left the potential's cell as it was.", "In our tests the cohesive energies of 22 transition metals missed by 0.4 eV per atom on average, and a compound carries its elements' errors in proportion.", "The states at the Fermi level are averaged over about 0.1 eV.", "A label such as La1 counts that element's sites, in the structure's order."], "values": {"formation_energy_eV_per_atom": -0.95, "energy_above_hull_meV_per_atom": 28, "cohesive_energy_eV_per_atom": 4.88, "band_gap_eV": 0.0, "states_at_fermi_level_per_eV_per_atom": 0.38, "unenhanced_sommerfeld_coefficient_mJ_per_K2_per_mol_of_atoms": 0.89, "density_g_per_cm3": 7.18, "volume_Å3_per_atom": 23.22, "magnetic_order": "none", "dimensions_of_bonding": 3, "is_polar": true, "nearest_neighbours_Å": {"Pd–Ge": 2.46, "Ge–Ge": 2.48, "La–Ge": 3.22, "La–Pd": 3.26}, "neighbours": {"La1": "8 Ge (2 at 3.22, 4 at 3.28 and 2 at 3.36 Å) and 4 Pd at 3.31 Å", "La2": "2 Pd at 3.26 Å and 10 Ge (4 at 3.27, 4 at 3.33 and 2 at 3.34 Å)", "Pd": "3 Ge (1 at 2.46 and 2 at 2.49 Å) and 6 La (2 at 3.26 and 4 at 3.31 Å)", "Ge1": "1 Pd at 2.46 Å, 2 Ge at 2.52 Å and 6 La (4 at 3.28 and 2 at 3.34 Å)", "Ge2": "1 Ge at 2.48 Å, 2 Pd at 2.49 Å and 6 La (2 at 3.22 and 4 at 3.33 Å)", "Ge3": "3 Ge (1 at 2.48 and 2 at 2.52 Å) and 6 La (4 at 3.27 and 2 at 3.36 Å)"}, "lowest_mixture_of_other_formulas": [{"formula": "La3Pd2Ge4", "space_group": "C2/m", "share_of_atoms": 0.6, "formation_energy_eV_per_atom": -0.991, "structure_is_from": "Alexandria"}, {"formula": "La3Ge5", "space_group": "Fdd2", "share_of_atoms": 0.267, "formation_energy_eV_per_atom": -0.855, "structure_is_from": "the Materials Project"}, {"formula": "LaPdGe2", "space_group": "Cmcm", "share_of_atoms": 0.133, "formation_energy_eV_per_atom": -0.885, "structure_is_by_analogy": true}], "energy_above_that_mixture_meV_per_atom": -10}, "structure": {"cell": {"a": 4.245, "b": 4.41, "c": 14.885}, "sites": [["La", "2a", 0, 0, 0], ["La", "2b", 0, 0.5, 0.2518], ["Pd", "2a", 0, 0, 0.5856], ["Ge", "2a", 0, 0, 0.4206], ["Ge", "2b", 0, 0.5, 0.6631], ["Ge", "2b", 0, 0.5, 0.8294]], "relaxed_in": "r²SCAN", "before_relaxation": {"source": "a calculated one, made by putting other elements into a structure from the Materials Project or the Crystallography Open Database and relaxing it with the learned potential PET-OMat", "space_group": "Imm2", "cell": {"a": 4.237, "b": 4.433, "c": 15.026}, "sites": [["La", "2a", 0, 0, 0], ["La", "2b", 0, 0.5, 0.2516], ["Pd", "2a", 0, 0, 0.5863], ["Ge", "2a", 0, 0, 0.4219], ["Ge", "2b", 0, 0.5, 0.6638], ["Ge", "2b", 0, 0.5, 0.8308]]}}, "notes_on_the_results": {"notes": ["The formation energy is relative to double hcp La, fcc Pd (ferromagnetic in r²SCAN, unlike the real metal; the moments lower it by about 10 meV per atom) and diamond Ge.", "The crystal lies 28 meV per atom above another structure of this formula, one from Alexandria in space group Fmmm. That structure has a formation energy of −0.979 eV per atom and 23.3 Å³ per atom, and is listed with 12 atoms in its primitive cell. On its own mesh of k-points, that structure's gap is zero in r²SCAN.", "No lower state came from starting with parallel or opposed spins."]}, "run_times": {"relaxation_and_ground_state": ["The learned potential PET-MAD, first guess at the structure, which DFT may not use (6 atoms): 12 s on 4 vCPUs (AMD EPYC).", "r²SCAN single point, 9 runs: from 11 s (6 atoms, 243 k-points, light settings) to 55 s (12 atoms, 144 k-points, spin-polarised, light settings) on 4 vCPUs (AMD EPYC), summing to 3.5 min.", "r²SCAN single point, 3 runs (12 atoms, 144 k-points, spin-polarised, light settings): 25 to 31 s each on 16 vCPUs (AMD EPYC), summing to 84 s.", "r²SCAN relaxation (6 atoms, 288 k-points, 5 steps): 26 s on 4 vCPUs (AMD EPYC).", "r²SCAN single point with band energies (6 atoms, 336 k-points, bands at 296 k-points): 17 s on 16 vCPUs (AMD EPYC).", "Together these used 44 vCPU-minutes."]}}